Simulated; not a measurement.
{"formula": "ZnGa2S4", "space_group": "I-4", "property": "point defect", "of": {"defect": "interstitial H"}, "method": {"name": "DD-RSH-CAM supercell at one k-point, with the atoms held where r²SCAN left them after a search in PBEsol, and corrected for its size", "program": "VASP 6.6.1, with our DFT code for the band gap and the permittivities, and pydefect 0.10.1 for the correction", "known_error": "Hydrogen's levels were 0.13 eV from measured ones on average in eight semiconductors, though in wide gaps it came out deep where a shallow state is also seen."}, "notes": ["Charges from +1 to −3 were calculated, in a supercell of 56 atoms whose images lie 10.6 Å apart. There, at one mean-value k-point, away from Γ, VASP relaxed 14 defect structures with PBEsol, and then, with r²SCAN, the best at each charge that the defect held. A relaxation stops, often at its first step in the second functional, once it is predicted to gain under 4 meV more in the first or 8 meV in the second, and that gain is counted. One that runs out of steps may have up to 50 meV left. The size correction (after Kumagai and Oba) uses a static permittivity of 8.4 to 8.9 by axis.", "VASP then ran DD-RSH-CAM on four of the defect's structures and on the perfect cell, with the atoms held. Those are the states that were stable in r²SCAN or might become so, and the hybrid hasn't tested any other charge. The valence-band top is the perfect cell's highest level, moved by r²SCAN's step from its k-point to the true top, and the gap of 4.2 eV is DD-RSH-CAM's by our DFT code. DD-RSH-CAM's share of exact exchange falls from 100% at short range to 18% at long range, which is the inverse of the crystal's electronic permittivity, and is half way between at 0.4 Å.", "Only its likeliest places were calculated, so a lower one may have been missed. Only the nearest neighbours are listed, so longer bonds may be left out.", "The remaining notes are on the crystal's structure and ground state.", "The gap in r²SCAN is typically 20 to 30% too narrow, by our tests."], "values": {"host_band_gap_eV": 4.16, "stable_charges": [1, -1], "transition_levels": [{"charges": "+1/-1", "above_valence_band_eV": 3.01, "below_conduction_band_eV": 1.14}]}, "structure": {"cell": {"a": 5.311, "c": 10.399}, "sites": [["Zn", "2a", 0, 0, 0], ["Ga", "2b", 0, 0, 0.5], ["Ga", "2c", 0, 0.5, 0.25], ["S", "8g", 0.241, 0.2503, 0.6301]], "relaxed_in": "r²SCAN", "starting_structure": "a calculated one from the Materials Project"}, "ground_state": {"method": "r²SCAN", "program": "our DFT code", "energy_above_hull_meV_per_atom": 0, "magnetic_order": "none"}, "notes_on_the_results": {"notes": ["As the Fermi level rises through the gap, the defect's charge goes from +1 to −1. (+1/−1) lies 3.01 eV above the valence-band top and 1.14 eV below the conduction-band bottom. It takes more than one electron at once (negative U), and there the charge 0 lies 0.93 eV higher.", "Counting from the valence-band top, the study from r²SCAN's energies, in HSE06's gap of 3.5 eV, has (+1/−1) at 2.55 eV. That puts (+1/−1) 0.99 eV below HSE06's conduction-band bottom.", "At a charge of +1, it has 1 S at 1.38 Å. At a charge of −1, it has 2 Ga at 1.72 to 1.82 Å."]}, "run_times": {"this_property": ["Our DFT code, r²SCAN DFPT permittivity and Born charges with their ground state (7 atoms, 5×5×5 k-mesh, further k-points of its own for the field's response): 11 s on 16 vCPUs (AMD EPYC).", "Our DFT code, RPA@r²SCAN dielectric matrix at one q-point with its ground state (7 atoms, 4 k-points, 1,316 empty bands, 150 eV screening cutoff): 50 s on 16 vCPUs (Intel Xeon).", "Our DFT code, DD-RSH-CAM single point (7 atoms, 75 k-points): 25 s on 16 vCPUs (Intel Xeon).", "Our DFT code, DD-RSH-CAM's screened stand-in single point with band energies (7 atoms, 75 k-points, bands at 3 k-points): 61 s on 16 vCPUs (AMD EPYC).", "Our DFT code, r²SCAN single point (7 atoms, 75 k-points): 6 s on 4 vCPUs (AMD EPYC).", "Our DFT code, HSE06 single point with band energies (7 atoms, 75 k-points, bands at 3 k-points): 35 s on 16 vCPUs (AMD EPYC).", "Our DFT code, r²SCAN single point with band energies (7 atoms, 128 k-points, bands at 4 k-points): 7 s on 4 vCPUs (AMD EPYC).", "Our DFT code, r²SCAN DFPT Γ-point phonons, permittivity and Born charges with their ground state (7 atoms, 5×5×5 k-mesh, further k-points of its own for the field's response): 15 s on 16 vCPUs (AMD EPYC).", "pydefect, finite-size charge corrections, 25 runs: 2 to 4 s each on 4 vCPUs, summing to 74 s.", "Its runs, timed or not, include those on the perfect crystal, and the semilocal search for the defect's structures."]}}